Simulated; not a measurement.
{"fragment": "SiH3N(CH3)2", "formula": "SiC2H9N", "covered_by": "Br*, 8 in the cell, or 6.5 a nm²", "face": "tetragonal MoSi₂(112)", "about": "Part of a network of reactions for the thermal atomic layer deposition of MoSi2 on itself. The slab was cut from the crystal at rev-vdW-DF2's lattice (a = 3.215, c = 7.867 Å), and is 8.3 Å thick, with its lowest 57% of atoms held and Si outermost. In rev-vdW-DF2 it had the lowest surface energy of 19 endings of 9 low-index faces that aren't polar, each in its smallest cell, at chemical potentials midway between those of the film's equilibria with its two neighbouring solids. In rev-vdW-DF2's tests of this slab with Cl, CO and an adatom, a finer k-mesh than the energies' moved an energy of adsorption by up to 0.02 eV (1.8%), a wider cell (where the site was the same) by 0.03 eV (2.3%), and more held layers by 0.09 eV (7.4%), where the percentages are of those energies' mean size. Its outer atoms shift off their symmetric places, in patterns that lie within 0.02 eV a cell of one another. The film is taken to be this form of the crystal, though it may grow in another, or be amorphous.", "method": "Plane-wave PAW DFT in our DFT code. rev-vdW-DF2 made the structures and vibrations, from starts that learned potentials proposed, and r²SCAN+rVV10, optB88-vdW and RPBE are single points on those structures. optB88-vdW is close kin to rev-vdW-DF2, so their agreement shows little. RPBE has no dispersion, so it binds large fragments too weakly, to the slab and to each other. A star marks what is adsorbed. Energies are electronic, with no zero-point energy unless they say so. PET-MAD ran with D3 dispersion. The slab is Mo24Si60, with its lowest 48 atoms held, in a cell of 1.24 nm² by 27.5 Å, with a dipole correction. Its k-mesh is 2×2 shifted for structures and 3×3 for energies, which are extrapolated from a Gaussian smearing of 0.2 eV. Each energy had a search for lower electronic states. rev-vdW-DF2's also tested for a magnet, and the other methods have spin only where it found one. In a bond or a structure the slab's atoms are marked (s) and the layer's (l), and z is from the slab's highest atom under the layer alone. Atoms count as bonded within 1.22 times the sum of their covalent radii plus 0.1 Å, and hollows of different stacking aren't told apart. Wavenumbers are with the slab held still, so by the reduced mass the stretch of a bond to one of its atoms is too low, by up to about half where that atom is much the lighter. The layer is held still too, so the stretch of a heavy atom's bond to one of its light atoms can be several times too low. The layer's copies are spectators, and whatever the equation names is added to them. Every structure has that same count, which stay whole on the slab but are arranged anew, and its energy is taken against the layer alone, as its own search arranged it, which needn't be the lowest way. What is added can squeeze the spectators into the rest of a small cell, which can cost more than on a wide face at this coverage. Only a metal atom that is added, bare or in a complex, may bond to spectators, and not if one of its ligands is their like. Any other bond to one counts as another species, and so as another step. Whether such a layer would form, or last at a process's temperature, isn't tested here.", "the_layer_alone_in_rev-vdW-DF2": {"copies_by_their_bonds": {"Br to 1 Si": 6, "Br to 1 Mo and 1 Si": 2}, "it_rebuilds_the_face": "It moves atoms of the slab by up to about 0.9 Å."}, "known_errors": ["Against 9 binding energies of H, O and small molecules on Ru, Rh and Ir, derived from measurements, the mean absolute error was 0.33 eV (29% of the mean size) in rev-vdW-DF2, 0.49 (43%) in r²SCAN+rVV10, 0.33 (29%) in optB88-vdW and 0.29 (25%) in RPBE. In rev-vdW-DF2, all of them were too strong. RPBE's error is mostly that of NH₃ and two alkanes, which it binds too weakly or not at all. In rev-vdW-DF2, 7 differences between them of over 0.2 eV (0.61 on average) were 25% off, and 100% had the right sign. So rev-vdW-DF2 missed our pass mark (0.2 eV and 25%, with differences under 50% off and 85% right in sign). Trends between faces are barely tested. No measured case had a halogen, a precursor or a large ligand, or was on Mo or a compound.", "That check is of clean faces. Among spectators only two values were checked, water's binding among O on Ru and CO's barrier to burning among O on Rh (with 0.44 of a layer, against the measured 0.5), and the mean absolute error was 0.18 eV (20% of the mean size) in rev-vdW-DF2, 0.33 (37%) in r²SCAN+rVV10, 0.18 (21%) in optB88-vdW and 0.27 (30%) in RPBE. These are too few for a pass.", "A lower arrangement may exist. A fragment that is no step's reactant has seldom had such a start.", "Of 161 random states and tops on covered faces, a search twice as long from another seed found one lower by over 0.1 eV for 29 (18%), by 1.12 eV at most, and only a higher one for 25. It found one for 1 of the 2 that had none.", "In 14 random cases with no spin in the narrower cells, VASP's r²SCAN+rVV10 gave the saddles' heights over their two ends within 0.008 eV of this program's on average (1.0% of their mean size), and 0.04 eV at worst."], "search": "The learned potential PET-MAD relaxed 112 starts, and then 64 changes to the lowest. The starts brought the free molecule down onto the layer or into a hole in it, or took its poses from the clean face, so a lower form may lie behind a barrier. Some were set aside, as it bonded to a spectator (5 starts); one of the slab's atoms left its site (2 starts). Another learned potential relaxed the lowest again. DFT relaxed 5 of the proposed structures.", "reaction": "SiH3N(CH3)2(g) → SiH3N(CH3)2*", "its_energy_eV": {"covered": {"rev-vdW-DF2": -0.46, "r²SCAN+rVV10": -0.61, "optB88-vdW": -0.53, "RPBE": 1.62, "range": "2.23 eV, 277% of their mean size (0.15 eV without RPBE)", "signs": "differ, but only by RPBE's"}, "clean": {"rev-vdW-DF2": -1.28, "r²SCAN+rVV10": -1.38, "optB88-vdW": -1.3, "RPBE": -0.22}}, "rise_from_the_clean_face_eV": {"rev-vdW-DF2": 0.82, "r²SCAN+rVV10": 0.77, "optB88-vdW": 0.78, "RPBE": 1.84, "range": "1.07 eV, 102% of their mean size (0.05 eV without RPBE)", "signs": "agree"}, "in_rev-vdW-DF2": {"bonded": "N to 1 Si", "bonded_on_the_clean_face": "N to 1 Si", "bonds_to_the_slab_Å": {"N5–Si(s)": [2.0]}, "own_bonds_Å": {"C1–N5": 1.49, "N5–C6": 1.5, "N5–Si10": 1.85, "Si10–H11": 1.49, "Si10–H12": 1.48, "Si10–H13": 1.48}, "bader_charge_e": -0.02, "bader_charges_e": {"C1": 0.26, "N5": -1.52, "C6": 0.24, "Si10": 2.7}, "work_function_eV": {"the_layer_alone": 5.46, "with_it": 4.57}, "wavenumbers_cm-1": "81 117 138 147 196 222 230 245 273 302 350 437 595 638 673 853 882 891 919 986 1072 1100 1144 1201 1376 1403 1414 1419 1435 1445 2174 2240 2265 2931 2953 2997 3032 3066 3079", "to_the_nearest_spectators_Å": ["H8–Br(l) 2.64", "H3–Br(l) 2.70", "H3–Br(l) 2.73"], "structure_Å": "C1 0.00 0.00 2.61; H2 0.42 -0.94 2.21; H3 -1.08 0.02 2.46; H4 0.23 0.04 3.69; N5 0.63 1.15 1.91; C6 2.12 1.04 2.09; H7 2.49 0.16 1.55; H8 2.61 1.94 1.71; H9 2.35 0.93 3.16; Si10 0.09 2.73 2.71; H11 0.82 2.72 4.01; H12 -1.37 2.62 2.90; H13 0.50 3.85 1.84; Si(s) 0.29 1.11 -0.06; Br(l) 3.40 4.41 2.20; Br(l) -3.54 1.13 2.20; Br(l) -2.08 -2.52 2.47"}, "notes_on_the_results": {"doubts": ["SiH3N(CH3)2*, with the layer, moves an atom of the slab by about 0.97 Å, so it doesn't simply lie on the face as that was cut."]}, "run_times": ["a search for a fragment's layers with the learned potential PET-MAD (102 atoms): 2,178 s on 16 vCPUs (AMD EPYC).", "anneals by molecular dynamics, and relaxations with a learned potential, and not DFT (92 atoms): 84 s on one shared H100.", "relaxations with a learned potential, and not DFT, 2 runs (92 to 105 atoms): 1 to 2 s each on one shared H100.", "rev-vdW-DF2 relaxation of a slab in our DFT code, 10 runs (92 to 105 atoms): 55 to 811 s each on 16 vCPUs (AMD EPYC, Intel Xeon).", "rev-vdW-DF2 single point on a slab in our DFT code, with a search for lower electronic states, 5 runs (92 to 105 atoms): 41 to 430 s each on 16 vCPUs (AMD EPYC, Intel Xeon).", "a search for a fragment's poses with the learned potential PET-MAD (97 atoms): 1,043 s on 16 vCPUs (AMD EPYC).", "a search for a fragment's poses among spectators with the learned potential PET-MAD (105 atoms): 729 s on 16 vCPUs (AMD EPYC).", "r²SCAN+rVV10 single point on a slab in our DFT code, with a search for lower electronic states, 2 runs (92 to 105 atoms): 133 to 319 s each on 16 vCPUs (AMD EPYC).", "optB88-vdW single point on a slab in our DFT code, with a search for lower electronic states, 2 runs (92 to 105 atoms): 49 s each on 16 vCPUs (AMD EPYC).", "RPBE single point on a slab in our DFT code, with a search for lower electronic states, 2 runs (92 to 105 atoms): 33 to 52 s each on 16 vCPUs (AMD EPYC, Intel Xeon).", "rev-vdW-DF2 force constants of an adsorbate by finite differences in our DFT code, 3 runs (105 atoms): 247 to 616 s each on 16 vCPUs (AMD EPYC)."]}